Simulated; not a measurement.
{"formula": "Bi2CuSbS5", "space_group": "Cmc2_1", "property": "spin–orbit splittings at the band edges", "method": {"name": "r²SCAN with spin–orbit coupling", "program": "dft", "known_error": "In our tests on 11 semiconductors with no atom heavier than tellurium, r²SCAN's split-off energies were typically 5% under the measured ones (in Carrier and Wei, arXiv:cond-mat/0403409), while its gaps are usually too narrow, and its spin splittings have had only one test against measurement (Sakano et al., arXiv:1205.3005)."}, "notes": ["The bands, and so the gap, were made self-consistent with spin–orbit coupling, with no atom moved.", "Coordinates of k are in the reciprocal axes of the conventional cell.", "The remaining notes are on the crystal's structure and ground state.", "The ground state's two gaps alone don't show whether spin–orbit coupling has inverted the bands.", "r²SCAN puts Cu's and Ag's filled d levels too high, so such a compound's gap is typically 0.6 to 1.1 eV too narrow, and can close.", "With spin–orbit coupling a gap in r²SCAN is usually too narrow, unless the bands are inverted, so it needn't be nearer the real one than the gap without."], "caution": "Some of these results are doubtful; see the notes after them.", "values": {"r²SCAN_gap_without_the_coupling_eV": 0.75, "r²SCAN_gap_with_the_coupling_eV": 0.38, "valence_top_at": "Γ", "conduction_bottom_at": "near k = (0, 0.33, 0)", "valence_spin_splitting_meV": 0, "valence_spin_splitting_coefficient_α_eV_Å": 0.2, "conduction_spin_splitting_meV": 200, "conduction_spin_splitting_coefficient_α_eV_Å": 1.1}, "structure": {"cell": {"a": 3.904, "b": 17.755, "c": 12.23}, "sites": [["Bi", "4a", 0, 0.084, 0], ["Bi", "4a", 0, 0.112, 0.3926], ["Cu", "4a", 0, 0.4278, 0.1997], ["Sb", "4a", 0, 0.229, 0.6421], ["S", "4a", 0, 0.0474, 0.5988], ["S", "4a", 0, 0.2962, 0.9566], ["S", "4a", 0, 0.3029, 0.2682], ["S", "4a", 0, 0.3702, 0.6598], ["S", "4a", 0, 0.4844, 0.3692]], "relaxed_in": "r²SCAN", "starting_structure": "a calculated one from the Alexandria database"}, "ground_state": {"method": "r²SCAN", "program": "dft", "energy_above_hull_meV_per_atom": 64, "magnetic_order": "none"}, "notes_on_the_results": {"notes": ["In so narrow a gap the coupling may have inverted the bands, which this calculation doesn't check.", "r²SCAN's gap with the coupling, 0.38 eV, is well under HSE06's with spin–orbit coupling, 0.77, which can make the spin splittings many times too large.", "Without the coupling, neither edge is a threefold level that lies clear of the other bands, so no split-off energy is given.", "Spins at the valence edge: the band's two branches lie within 1 meV of each other. Near Γ they part by 2αk, with a linear coefficient α of 0.20 eV Å along [1 0 0] and next to nothing across it. The spins keep mostly to one axis, along [0 1 0]. Their component along it makes up 100% of their squared length, with each direction of k weighted by its splitting squared. Rashba's pattern makes up 53% of the spins' squared length, with the same weights.", "Spins at the conduction edge: the band's two branches lie 199 meV apart. The edge lies 0.118 Å⁻¹ from Γ, where time reversal makes them meet, and 43 meV lower than the band there. Near Γ they part by 2αk, with a linear coefficient α of 1.07 eV Å along [1 0 0], 0.79 along [0 1 0], and next to nothing at right angles to both. The edge's offset is partly in a direction with less splitting, and parts the levels only as 0.087 Å⁻¹ would at the largest α. The spins circle round the point at right angles to k, in Rashba's pattern. Their component along any one axis makes up at most 86% of their squared length, with each direction of k weighted by its splitting squared. But the spin–orbit field that splits the branches keeps less to one axis than the spins do, since they follow it more fully along some axes than along others. The field's share, which is the largest α² over the sum of α² along α's three principal axes, is 65%, and counts as the overall share. Rashba's pattern makes up 85% of the spins' squared length, with the same weights."]}, "run_times": {"this_property": ["r²SCAN+SOC single point with band energies (18 atoms, 40 k-points, with a search for the band edges over many further k-points): 1.7 min on 16 vCPUs (AMD EPYC)."]}}